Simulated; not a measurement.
{"formula": "ErAgW2O8", "space_group": "C2/m", "property": "elastic stiffness", "method": {"name": "r²SCAN, from the stresses under strains of about 1% with the atoms relaxed, at 0 K", "program": "our DFT code", "known_error": "In our tests of r²SCAN on semiconductors and insulators without moments, the bulk modulus was typically 6% from the measured one (167 crystals), and the shear modulus 4%, mostly too high (57)."}, "notes": ["The constants are the independent ones, in Voigt's notation, with x along a and y in the plane of a and b.", "The first three moduli are a polycrystal's, as Hill's means of Reuss's and Voigt's bounds, and they give the sound speeds and the Debye temperature. The hydrostatic bulk modulus is a single crystal's, in the limit of zero pressure. The minimum conductivity is Cahill's estimate of what vibrations alone would carry in the same solid fully disordered, at high temperature, and isn't the crystal's.", "An elastically stable crystal can still have unstable vibrations.", "With 4f held in the core, any softening from those electrons' order or their response to a strain is left out. In our tests on 19 such crystals of trivalent lanthanides, eight of them elements, the bulk modulus was typically 4% from the measured one.", "The values leave out spin–orbit coupling.", "The remaining notes are on the crystal's structure and ground state.", "Er is calculated as trivalent, with its 4f electrons held in the core, so their moment and levels are left out. Its PAW file is pslibrary's, regenerated with an added f projector that was set by agreement with VASP.", "r²SCAN puts Cu's and Ag's filled d levels too high, so such a compound's gap is typically 0.8 to 1.5 eV too narrow, and can close.", "With spin–orbit coupling a gap in r²SCAN is usually too narrow, so it needn't be nearer the real one than the gap without.", "The ground state's values with spin–orbit coupling are our DFT code's without it, plus the changes that VASP finds in r²SCAN, since our DFT code can't add it with our PAW files that hold 4f electrons in the core."], "caution": "The crystal's structure or ground state is in some doubt; see the notes after the results.", "structure": {"cell": {"a": 9.808, "b": 10.652, "c": 7.18, "beta": 126.99}, "sites": [["Ag", "4i", 0.1818, 0, 0.5169], ["Er", "4g", 0, 0.193, 0], ["W", "4h", 0, 0.3325, 0.5], ["W", "4i", 0.2938, 0, 0.0305], ["O", "4i", 0.0591, 0, 0.8686], ["O", "4i", 0.4774, 0, 0.6617], ["O", "8j", 0.0477, 0.2324, 0.3495], ["O", "8j", 0.1697, 0.3691, 0.088], ["O", "8j", 0.2266, 0.3747, 0.7537]], "relaxed_in": "r²SCAN", "starting_structure": "a measured one from the Crystallography Open Database"}, "values": {"bulk_modulus_GPa": 122, "shear_modulus_GPa": 45.6, "young_modulus_GPa": 122, "poisson_ratio": 0.33, "elastically_stable": true, "elastic_constants_GPa": {"C11": 175, "C12": 80.7, "C13": 90.3, "C22": 187, "C23": 99.0, "C33": 204, "C44": 28.2, "C55": 61.0, "C66": 49.5, "C15": 11.2, "C25": 10.5, "C35": 3.2, "C46": 5.6}, "density_g_per_cm3": 8.54, "hydrostatic_bulk_modulus_GPa": 120, "bulk_modulus_bounds_GPa": [120, 123], "shear_modulus_bounds_GPa": [43.7, 47.5], "universal_anisotropy_index": 0.46, "bulk_over_shear_modulus": 2.67, "young_moduli_along_x_y_z_GPa": [125, 128, 135], "linear_compressibilities_along_x_y_z_per_TPa": [3.42, 2.88, 2.01], "longitudinal_sound_speed_km_per_s": 4.62, "transverse_sound_speed_km_per_s": 2.31, "mean_sound_speed_km_per_s": 2.59, "debye_temperature_K": 333, "minimum_lattice_thermal_conductivity_W_per_m_K": 0.96}, "ground_state": {"method": "r²SCAN", "program": "our DFT code", "energy_above_hull_meV_per_atom": 0, "magnetic_order_without_4f_moments": "none"}, "notes_on_the_results": {"notes": ["The remaining notes are on the crystal's structure and ground state.", "The ground state's band edges weren't searched for again with spin–orbit coupling, so its gap with that may be too wide."]}, "run_times": {"this_property": ["Our DFT code, r²SCAN relaxation in a fixed cell for the elastic constants, 9 runs (24 atoms, 60 k-points): from 12 s (1 step) to 40 s (7 steps) on 16 vCPUs (AMD EPYC), summing to 4.1 min."]}}